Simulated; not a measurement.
{"formula": "PbMn5Cl12", "space_group": "C2/m", "property": "band gap", "method": {"name": "HSE06, without phonons or spin–orbit coupling, but for the values that name the coupling", "program": "dft", "known_error": "In our tests on 44 magnetic insulators of 3d metals, HSE06 missed the measured gap, mostly an edge of absorption, by 0.7 eV on average, and was usually too wide."}, "notes": ["Whether the gap is direct is left open, since the calculated cell is nearly 3 copies of a smaller one, whose bands it folds together.", "Excitations within a partly filled d shell can absorb light far below this gap.", "That is with the moments along c, and is only an estimate, since a magnet's band edges may be other states in the two methods.", "The remaining notes are on the crystal's structure and ground state.", "r²SCAN+U+rVV10 can choose the wrong magnetic order, or give one to a crystal that really has none."], "caution": "The crystal's structure or ground state is in some doubt; see the notes after the results.", "structure": {"cell": {"a": 6.564, "b": 11.368, "c": 11.807, "beta": 100.68}, "sites": [["Pb", "2a", 0, 0, 0], ["Mn", "2d", 0, 0.5, 0.5], ["Mn", "4g", 0, 0.3333, 0], ["Mn", "4h", 0, 0.1664, 0.5], ["Cl", "4i", 0.1263, 0, 0.3821], ["Cl", "4i", 0.33, 0, 0.8729], ["Cl", "8j", 0.1288, 0.3338, 0.3849], ["Cl", "8j", 0.2286, 0.1862, 0.1271]], "relaxed_in": "r²SCAN+U+rVV10 (U = 1.7 eV on Mn)", "starting_structure": "a calculated one from the Alexandria database"}, "values": {"band_gap_eV": 4.72, "gap_type": null, "least_direct_gap_eV": null, "band_gap_with_spin_orbit_eV": 4.42, "sizes_of_the_largest_moments_within_atomic_spheres_μB": {"Mn": 4.53}}, "ground_state": {"method": "r²SCAN+U+rVV10", "program": "dft", "energy_above_hull_meV_per_atom": 31, "band_gap_eV": 3.97, "band_gap_with_spin_orbit_eV": 3.67, "magnetic_order": "ferrimagnetic", "kind_of_order_is_decided_in_this_method": false}, "notes_on_the_results": {"notes": ["The gap with spin–orbit coupling is HSE06's, less the 0.30 eV that the coupling takes from the gap in r²SCAN+U+rVV10 on this structure.", "The remaining notes are on the crystal's structure and ground state.", "The magnetic order is undecided, since the lowest states are too close to rank with confidence."]}, "run_times": {"this_property": ["HSE06 single point with band energies (18 atoms, 12 k-points, bands at 8 k-points, spin-polarised): 54 s on 16 vCPUs (Intel Xeon)."]}}